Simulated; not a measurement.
{"formula": "Cs3K2AuSb2", "space_group": "R-3m", "property": "Bader charges", "method": {"name": "r²SCAN+rVV10, with Bader's analysis of the density", "program": "our DFT code", "known_error": "In our tests on over 100 crystals, our DFT code's and VASP's mean charges of an element differed by 0.01 e in the median, and by about 0.3 e at most, in perchlorates, where our DFT code's match a calculation with all the electrons."}, "notes": ["A Bader charge is not an oxidation state: in a salt it's usually smaller, and in an alloy it also counts how the atoms share the space.", "Our own script averages the atoms' charges, and gives any maximum of the density on a bond between two like atoms of a non-metal or metalloid to those atoms.", "The values leave out spin–orbit coupling.", "The remaining notes are on the crystal's structure and ground state.", "The gap in r²SCAN+rVV10 is typically 20 to 30% too narrow, by our tests.", "With spin–orbit coupling a gap in r²SCAN+rVV10 is usually too narrow, so it needn't be nearer the real one than the gap without."], "values": {"mean_charges_e": {"Cs": 0.68, "K": 0.73, "Au": -0.8, "Sb": -1.35}, "mean_basin_volumes_Å3": {"Cs": 39.7, "K": 24.4, "Au": 34.5, "Sb": 58.9}}, "structure": {"cell": {"a": 6.179, "c": 29.05}, "sites": [["Cs", "3a", 0, 0, 0], ["Cs", "6c", 0, 0, 0.1386], ["K", "6c", 0, 0, 0.2852], ["Au", "3b", 0, 0, 0.5], ["Sb", "6c", 0, 0, 0.4083]], "relaxed_in": "r²SCAN+rVV10", "starting_structure": "a calculated one from the Open Quantum Materials Database"}, "ground_state": {"method": "r²SCAN+rVV10", "program": "our DFT code", "energy_above_hull_meV_per_atom": 0, "magnetic_order": "none"}, "run_times": {"this_property": ["Our DFT code, r²SCAN+rVV10 single point with Bader charges (8 atoms, 108 k-points): 33 s on 4 vCPUs (Intel Xeon)."]}}